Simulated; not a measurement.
{"fragment": "SiH2SiH2", "formula": "Si2H4", "covered_by": "Cl*, 6 in the cell, or 4.4 a nm²", "face": "Mo₃Si(110)", "about": "Part of a network of reactions for the thermal atomic layer deposition of Mo3Si on itself. The slab was cut from the crystal at rev-vdW-DF2's lattice (a = 4.891 Å), and is 6.7 Å thick, with its lowest 44% of atoms held and Si outermost. In rev-vdW-DF2 it had the lowest surface energy of 15 endings of 5 low-index faces that aren't polar, each in its smallest cell, at chemical potentials midway between those of the film's equilibria with its two neighbouring solids. In rev-vdW-DF2's tests of this slab with Cl, CO and an adatom, a finer k-mesh than the energies' moved an energy of adsorption by up to 0.008 eV (0.5%), a wider cell (where the site was the same) by 0.005 eV (0.3%), and more held layers by 0.05 eV (3.1%), where the percentages are of those energies' mean size.", "method": "Plane-wave PAW DFT in our DFT code. rev-vdW-DF2 made the structures and vibrations, from starts that learned potentials proposed, and r²SCAN+rVV10, optB88-vdW and RPBE are single points on those structures. optB88-vdW is close kin to rev-vdW-DF2, so their agreement shows little. RPBE has no dispersion, so it binds large fragments too weakly, to the slab and to each other. A star marks what is adsorbed. Energies are electronic, with no zero-point energy unless they say so. PET-MAD ran with D3 dispersion. The slab is Mo48Si24, with its lowest 32 atoms held, in a cell of 1.35 nm² by 22.5 Å, with a dipole correction. Its k-mesh is 2×2 shifted for structures and 3×3 shifted for energies, which are extrapolated from a Gaussian smearing of 0.2 eV. Each energy had a search for lower electronic states. rev-vdW-DF2's also tested for a magnet, and the other methods have spin only where it found one. In a bond or a structure the slab's atoms are marked (s) and the layer's (l), and z is from the slab's highest atom under the layer alone. Atoms count as bonded within 1.22 times the sum of their covalent radii plus 0.1 Å, and hollows of different stacking aren't told apart. Wavenumbers are with the slab held still, so by the reduced mass the stretch of a bond to one of its atoms is too low, by up to about half where that atom is much the lighter. The layer is held still too, so the stretch of a heavy atom's bond to one of its light atoms can be several times too low. The layer's copies are spectators, and whatever the equation names is added to them. Every structure has that same count, which stay whole on the slab but are arranged anew, and its energy is taken against the layer alone, as its own search arranged it, which needn't be the lowest way. What is added can squeeze the spectators into the rest of a small cell, which can cost more than on a wide face at this coverage. Only a metal atom that is added, bare or in a complex, may bond to spectators, and not if one of its ligands is their like. Any other bond to one counts as another species, and so as another step. Whether such a layer would form, or last at a process's temperature, isn't tested here.", "the_layer_alone_in_rev-vdW-DF2": {"copies_by_their_bonds": {"Cl to 1 Mo and 1 Si": 6}}, "known_errors": ["Against 9 binding energies of H, O and small molecules on Ru, Rh and Ir, derived from measurements, the mean absolute error was 0.33 eV (29% of the mean size) in rev-vdW-DF2, 0.49 (43%) in r²SCAN+rVV10, 0.33 (29%) in optB88-vdW and 0.29 (25%) in RPBE. In rev-vdW-DF2, all of them were too strong. RPBE's error is mostly that of NH₃ and two alkanes, which it binds too weakly or not at all. In rev-vdW-DF2, 7 differences between them of over 0.2 eV (0.61 on average) were 25% off, and 100% had the right sign. So rev-vdW-DF2 missed our pass mark (0.2 eV and 25%, with differences under 50% off and 85% right in sign). Trends between faces are barely tested. No measured case had a halogen, a precursor or a large ligand, or was on Mo or a compound.", "That check is of clean faces. Among spectators only two values were checked, water's binding among O on Ru and CO's barrier to burning among O on Rh (with 0.44 of a layer, against the measured 0.5), and the mean absolute error was 0.18 eV (20% of the mean size) in rev-vdW-DF2, 0.33 (37%) in r²SCAN+rVV10, 0.18 (21%) in optB88-vdW and 0.27 (30%) in RPBE. These are too few for a pass.", "A lower arrangement may exist. A fragment that is no step's reactant has seldom had such a start.", "Of 161 random states and tops on covered faces, a search twice as long from another seed found one lower by over 0.1 eV for 29 (18%), by 1.12 eV at most, and only a higher one for 25. It found one for 1 of the 2 that had none.", "In 14 random cases with no spin in the narrower cells, VASP's r²SCAN+rVV10 gave the saddles' heights over their two ends within 0.008 eV of this program's on average (1.0% of their mean size), and 0.04 eV at worst."], "search": "The learned potential PET-MAD relaxed 64 starts, and then 48 changes to the lowest. Some were set aside, as it bonded to a spectator (9 starts); it broke up (6 starts); a spectator rose out of contact with the slab (1 start). Another learned potential relaxed the lowest again. DFT relaxed 5 of the proposed structures.", "reaction": "2 SiH4(g) → SiH2SiH2* + 2 H2(g)", "its_energy_eV": {"covered": {"rev-vdW-DF2": -2.01, "r²SCAN+rVV10": -2.23, "optB88-vdW": -1.73, "RPBE": -1.22, "range": "1.01 eV, 56% of their mean size (0.50 eV without RPBE)", "signs": "agree"}, "clean": {"rev-vdW-DF2": -1.85, "r²SCAN+rVV10": -2.02, "optB88-vdW": -1.5, "RPBE": -1.08}}, "rise_from_the_clean_face_eV": {"rev-vdW-DF2": -0.16, "r²SCAN+rVV10": -0.22, "optB88-vdW": -0.24, "RPBE": -0.14, "range": "0.10 eV, 53% of their mean size (0.08 eV without RPBE)", "signs": "agree"}, "in_rev-vdW-DF2": {"bonded": "Si to 2 Mo and 2 Si (×2); H to 1 Mo (×2)", "bonded_on_the_clean_face": "Si to 2 Mo and 2 Si (×2); H to 1 Mo (×2)", "bonds_to_the_slab_Å": {"Si1–Mo(s)": [2.48, 2.56], "Si1–Si(s)": [2.54, 2.6], "H2–Mo(s)": [1.77], "Si4–Mo(s)": [2.48, 2.57], "Si4–Si(s)": [2.52, 2.63], "H6–Mo(s)": [1.77]}, "own_bonds_Å": {"Si1–H2": 1.84, "Si1–H3": 1.49, "Si1–Si4": 2.52, "Si4–H5": 1.49, "Si4–H6": 1.84}, "bader_charge_e": -0.32, "bader_charges_e": {"Si1": 0.79, "H2": -0.38, "H3": -0.59, "Si4": 0.8, "H5": -0.58, "H6": -0.36}, "work_function_eV": {"the_layer_alone": 5.11, "with_it": 5.09}, "wavenumbers_cm-1": "128 140 204 249 311 331 444 451 491 510 592 627 706 732 1682 1683 2150 2161", "to_the_nearest_spectators_Å": ["H2–Cl(l) 3.52", "H6–Cl(l) 3.54", "Si4–Cl(l) 3.89"], "structure_Å": "Si1 0.00 0.00 1.41; H2 1.83 -0.06 1.27; H3 0.09 -0.32 2.86; Si4 -2.07 1.45 1.40; H5 -2.37 1.43 2.86; H6 -2.73 3.16 1.25; Mo(s) -1.62 -0.14 -0.56; Mo(s) 1.61 0.19 -0.47; Si(s) 0.02 -2.09 -0.04; Si(s) 0.03 2.20 0.02; Mo(s) -2.39 3.02 -0.49; Si(s) -3.99 0.73 -0.06; Cl(l) 5.05 -1.45 1.68; Cl(l) -5.09 5.77 1.64; Cl(l) -5.77 2.54 1.90"}, "run_times": ["a search for a fragment's layers with the learned potential PET-MAD (92 atoms): 3,029 s on 16 vCPUs (AMD EPYC).", "anneals by molecular dynamics, and relaxations with a learned potential, and not DFT (78 atoms): 100 s on one shared H100.", "relaxations with a learned potential, and not DFT, 2 runs (78 to 84 atoms): 1 to 2 s each on one shared H100.", "rev-vdW-DF2 relaxation of a slab in our DFT code, 9 runs (78 to 84 atoms): 60 to 250 s each on 16 vCPUs (AMD EPYC, Intel Xeon).", "rev-vdW-DF2 single point on a slab in our DFT code, with a search for lower electronic states, 3 runs (78 to 84 atoms): 28 to 409 s each on 16 vCPUs (AMD EPYC, Intel Xeon).", "a search for a fragment's poses with the learned potential PET-MAD (78 atoms): 190 s on 16 vCPUs (AMD EPYC).", "a search for a fragment's poses among spectators with the learned potential PET-MAD (84 atoms): 263 s on 16 vCPUs (AMD EPYC).", "r²SCAN+rVV10 single point on a slab in our DFT code, with a search for lower electronic states, 2 runs (78 to 84 atoms): 134 to 188 s each on 16 vCPUs (AMD EPYC).", "optB88-vdW single point on a slab in our DFT code, with a search for lower electronic states, 2 runs (78 to 84 atoms): 60 to 61 s each on 16 vCPUs (AMD EPYC).", "RPBE single point on a slab in our DFT code, with a search for lower electronic states, 2 runs (78 to 84 atoms): 46 to 48 s each on 16 vCPUs (AMD EPYC).", "rev-vdW-DF2 force constants of an adsorbate by finite differences in our DFT code (84 atoms): 477 s on 16 vCPUs (AMD EPYC)."]}